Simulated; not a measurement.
{"material": "amorphous Zr₅₆Ti₄₄ oxide", "nominal_atomic_percent": {"O": 66.67, "Ti": 14.67, "Zr": 18.67}, "how_its_cells_were_made": "The learned potential PET-MAD-S 1.6 cooled 6 melts of about 102 atoms (starting temperature 3600 to 3900 K) at 79 to 86 K/ps, with its pressure corrected to DFT's, to 45% of their starting temperature, and then to 300 K in a few ps. VASP, in r²SCAN+rVV10 without spin, then relaxed each glass's atoms and volume at 0 K. Springs kept the hot anions from pairing. So fast a quench leaves more disorder than a real glass has, and the composition may really crystallise or unmix.", "cell": "Number 1 of 6. One cell's values scatter about the glass's.", "atoms_in_the_cell": {"O": 68, "Ti": 15, "Zr": 19}, "structure": {"method": "A learned potential's quench, last relaxed in r²SCAN+rVV10 by our DFT code.", "cubic_cell_side_angstrom": 10.679, "positions_angstrom": {"O": [[8.8, 10.36, 8.3], [4.74, 1.21, 0.87], [9.85, 8.61, 3.75], [3.61, 9.21, 4.33], [0.88, 4.2, 2.04], [5.41, 6.21, 9.71], [2.89, 2.02, 6.49], [6.84, 8.04, 8.45], [9.8, 8.18, 7.63], [3.34, 10.21, 6.92], [0.42, 0.43, 8.95], [5.54, 5.68, 1.99], [2.46, 6.42, 5.96], [10.07, 1.76, 1.02], [6.38, 8.19, 0.64], [3.89, 4.01, 5.43], [10.21, 4.28, 10.12], [0.76, 7.59, 0.98], [7.28, 10.61, 10.29], [1.29, 8.55, 5.8], [0.68, 5.28, 7.19], [5.25, 0.64, 9.05], [7.93, 5.51, 10.51], [0.7, 6.44, 9.42], [5.95, 8.85, 4.4], [9.0, 7.83, 10.11], [1.25, 8.84, 8.96], [1.56, 6.45, 3.65], [8.85, 2.04, 9.29], [0.46, 0.55, 6.54], [6.59, 10.33, 6.93], [2.82, 0.99, 9.28], [6.47, 2.89, 9.79], [6.6, 5.25, 4.79], [7.32, 7.23, 3.25], [3.81, 7.35, 1.24], [8.88, 4.12, 1.94], [4.23, 8.7, 9.54], [2.58, 5.53, 0.05], [3.28, 3.5, 3.17], [3.54, 3.92, 8.52], [4.23, 3.78, 0.71], [2.98, 6.91, 8.43], [7.66, 7.74, 5.84], [1.88, 0.65, 4.32], [6.96, 0.64, 4.38], [5.74, 2.67, 7.31], [9.88, 5.56, 4.72], [8.5, 1.88, 6.76], [2.41, 9.91, 0.75], [1.9, 2.87, 10.45], [7.76, 10.11, 2.21], [4.47, 6.71, 4.17], [4.32, 1.05, 4.03], [6.11, 3.11, 3.16], [5.41, 5.85, 7.04], [0.65, 2.82, 7.97], [1.51, 9.03, 3.2], [4.94, 9.81, 2.08], [4.86, 8.19, 6.54], [10.16, 10.05, 0.31], [1.04, 3.13, 4.57], [1.94, 1.61, 1.97], [8.75, 3.13, 4.23], [8.92, 10.06, 5.62], [9.86, 0.91, 3.79], [7.6, 1.87, 1.36], [9.56, 6.51, 2.21]], "Ti": [[8.48, 1.49, 4.98], [2.78, 2.26, 4.7], [4.42, 5.62, 0.47], [8.05, 9.03, 7.18], [2.62, 7.69, 4.66], [4.69, 4.08, 7.08], [7.2, 7.19, 10.05], [2.39, 3.44, 1.49], [6.0, 6.96, 5.49], [4.74, 7.4, 8.22], [2.17, 0.69, 7.57], [8.58, 0.3, 0.86], [10.09, 1.58, 7.85], [0.33, 7.55, 2.74], [10.12, 9.31, 9.21]], "Zr": [[7.07, 1.28, 8.39], [8.29, 3.39, 0.04], [1.35, 4.43, 9.1], [1.25, 0.81, 0.11], [7.94, 9.17, 4.04], [1.02, 5.03, 5.2], [4.4, 2.39, 9.8], [4.93, 10.22, 5.66], [4.94, 4.58, 3.67], [2.97, 10.45, 2.71], [6.03, 1.28, 2.57], [8.33, 5.33, 3.53], [5.32, 10.01, 10.63], [0.32, 10.1, 4.84], [10.28, 2.76, 2.79], [1.11, 7.3, 7.47], [9.95, 6.15, 0.23], [5.43, 7.8, 2.53], [2.38, 7.75, 10.4]]}}, "density": {"method": "The volume that VASP's r²SCAN+rVV10 gave after the learned potential's quench.", "known_error": "It was 4% from the measured density (root mean square) in 45 oxide glasses and dense films.", "g_per_cm3": 4.83}, "thermal_conductivity": {"method": "Calculated by the harmonic theory of Allen and Feldman, in r²SCAN+rVV10 without spin, by our plane-wave PAW DFT code. That relaxed the cell's atoms again at its volume, to 0.003 eV/Å, and found its force constants by perturbation theory, at 500 eV and Γ. They were interpolated to 4×4×4 wavevectors, with the long-ranged forces of the Born charges. A mode's diffusivity sums its couplings to the others by the heat flux, and we gave that sum's delta function a Gaussian's standard deviation of 1.2 meV, which is four spacings of the lower half of the modes. The modes have Bose–Einstein statistics, and the structure is frozen at every temperature. Anharmonicity, the long free paths of sound waves, any electrons' heat and a film's interfaces are left out.", "known_error": "It usually reads low, and it failed its check on films. For about 55 bulk oxide glasses at room temperature, it gave a median 0.8 of the measured value, and 0.65 to 1.1 for eight in ten. About a quarter of those were measured as diffusivities, which we multiplied by our own heat capacities. For 19 oxide and nitride films the median was 0.8 too, but that range was 0.5 to 1.6, and it predicted the changes between one laboratory's films no better than assuming none. In–Zn and In–Ga–Zn oxides read 0.45 to 0.75, and no oxide of Hf or Zr could be checked. Other temperatures are nearly unchecked, and the cold values can be much lower still, as Si₃N₄'s was at 100 K.", "cautions": ["Some of these results are doubtful; see the notes after them."], "at_300_k_w_per_m_k": 1.1, "along_x_y_and_z_at_300_k_w_per_m_k": [1.13, 1.01, 1.15], "by_temperature_w_per_m_k": {"100 K": 0.503, "150 K": 0.728, "200 K": 0.893, "250 K": 1.01, "300 K": 1.1, "400 K": 1.2, "500 K": 1.26, "600 K": 1.3}, "notes_on_the_results": {"cautions": ["In this cell, some interpolated modes away from Γ are imaginary, and are left out."]}}, "dielectric_response": {"method": "Perturbation theory in r²SCAN+rVV10 by our DFT code, on a shifted 2×2×2 mesh, with the ions' part from the harmonic modes at Γ. One soft mode can dominate that part in a cell.", "known_error": "These weren't themselves checked against measurements. In 356 oxide cells both constants were a median 2% above those of a method in VASP, whose static constant erred by about 25% against measured oxides. That one was 1.6 to 1.8 times too high for five of nine films with much La or Zr, and only 0.4 to 0.6 of the four highest measured constants, those of Nb₂O₅, SrTa₂O₆, LaLuO₃ and a bismuth borate.", "electronic_dielectric_constant": 5.09, "static_dielectric_constant": 26.9, "mean_born_charges_e": {"O": -2.61, "Ti": 4.96, "Zr": 5.43}}, "run_times": ["r²SCAN+rVV10 relaxation, perturbation theory with a field and Allen–Feldman sums in our DFT code (102 atoms): 559 s on 16 vCPUs (AMD EPYC)."]}